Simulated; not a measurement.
{"formula": "Rb2NpO2Cl4", "space_group": "C2/m", "property": "magnetic ground state among collinear orders", "method": {"name": "r²SCAN+rVV10", "program": "dft", "known_error": "On compounds of Ce, Yb and the actinides in our tests, it told rightly whether a magnet has a net moment or is an antiferromagnet in 29 of 41, and gave moments to 30 of 43 that have no magnetic order."}, "notes": ["The moments are spins alone, and a site's is that within a sphere whose radius is about 0.4 of its atom's shortest bond.", "The values with spin–orbit coupling rest on a further run, with no atom moved and the spins started along c. All the others leave it out. A small change in an actinide's spin doesn't show that the coupling matters little.", "A partly filled 5f shell has several states in r²SCAN, and a calculation can end in one that is up to 0.1 eV per atom above the lowest, with another gap and another ranking of the magnetic orders.", "The moments on neptunium are the spins alone, without the orbital moment, which opposes the spin and is usually as large or larger. The real moments on neptunium, and their order, may be quite different, or they may vanish.", "r²SCAN puts the filled 5f levels of neptunium too high and the empty ones too low, so the real gap may be much wider than r²SCAN's, as it was by 1.5 to 2 eV in our tests of three dioxides.", "With spin–orbit coupling a gap in r²SCAN+rVV10 is usually too narrow, so it needn't be nearer the real one than the gap without."], "caution": "Some of these results are doubtful; see the notes after them.", "values": {"magnetic_order": "ferromagnetic", "kind_of_order_is_decided_in_this_method": false, "net_moment_μB_per_formula_unit": 1.0, "magnetisation_T": 0.051, "site_moments_μB": {"Np": 0.81, "O": -0.04}, "with_spin_orbit": {"sizes_of_spin_moments_μB": {"Np": 0.75}, "net_spin_moment_μB_per_formula_unit": 0.93}, "without_it_on_the_same_k_points": {"sizes_of_spin_moments_μB": {"Np": 0.81}, "net_spin_moment_μB_per_formula_unit": 1.0}, "list_of_orders": [{"order": "spins opposed in none of the Np–Np pairs at 5.55 Å and half at 6.77 Å", "energy_meV_per_magnetic_atom": -0.2}, {"order": "spins opposed in all of the Np–Np pairs at 5.55 Å and half at 6.77 Å", "energy_meV_per_magnetic_atom": -0.2}, {"order": "spins opposed in none of the Np–Np pairs at 5.55 Å and all at 6.77 Å", "energy_meV_per_magnetic_atom": -0.1}, {"order": "spins opposed in all of the Np–Np pairs at 5.55 Å and all at 6.77 Å", "energy_meV_per_magnetic_atom": 0.0}, {"order": "parallel spins", "energy_meV_per_magnetic_atom": 0}]}, "structure": {"cell": {"a": 11.31, "b": 7.43, "c": 5.553, "beta": 100.54}, "sites": [["Rb", "4i", 0.3349, 0, 0.683], ["Np", "2a", 0, 0, 0], ["O", "4i", 0.1227, 0, 0.2462], ["Cl", "8j", 0.1054, 0.2587, 0.7886]], "relaxed_in": "r²SCAN+rVV10", "starting_structure": "a calculated one, made by putting other elements into a structure from the Materials Project or the Crystallography Open Database and relaxing it with the learned potential PET-OMat"}, "ground_state": {"method": "r²SCAN+rVV10", "program": "dft", "energy_above_hull_meV_per_atom": 0}, "notes_on_the_results": {"notes": ["By their coarse meshes of k-points, the list's energies can be several meV off.", "The lowest orders that were compared lie within 1 meV per magnetic atom of each other, so in this method the crystal would order only below about 10 K, if at all, unless other pairs of spins couple more strongly.", "The magnetic order is undecided, since the lowest states are too close to rank with confidence. One of them has opposed spins and no net moment, and the values are for another.", "No state is clearly lower than this one, of those found from 11 collinear starts. The list's distances and energies, per Np, are from rougher runs with fewer k-points, on the structure relaxed from parallel spins. With the full k-points, and relaxed only where that promised a gain, the best other state lies 0.2 meV per Np lower. That is so slight that parallel spins are shown by convention. The gap depends on the order: in r²SCAN+rVV10 and on the same k-points, another state, with opposed spins and no net moment, has a gap that is 0.08 eV wider. The list leaves out further states, from 0.0 up."]}}